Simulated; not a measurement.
{"formula": "NdAuIn", "space_group": "P-62m", "property": "surface energy and work function", "of": {"face": "(1 0 -1 0)", "termination": "half a plane of NdAuIn, with In at 1.70 Å beneath it as cut"}, "method": {"name": "r²SCAN on a slab", "program": "our DFT code", "known_error": "In our r²SCAN tests, work functions were 0.2 eV too low on average and up to 0.7 (37 faces of 16 crystals), and five elements' mean surface energies within 21% of measurement; compounds' are untested."}, "notes": ["The surface stress is rough: in our test on one face of a metal, it went from 0.8 to 1.9 N/m with the mesh and the thickness.", "The cut leaves half of one plane on each side, and a face that ends in a whole plane can have very different values.", "The cut breaks 12.4 Nd–Au (3.14 to 3.20 Å), 12.4 Nd–In (3.48 Å), 9.3 Au–In (2.86 to 2.97 Å) and 6.2 In–In (3.41 Å) bonds per nm², for the two new faces together.", "The slab is bare and stoichiometric. A learned potential (PET-OMat) chose its cut and starting positions, from which r²SCAN relaxed it. A reconstruction may have been missed, and no other thickness was tried.", "The values leave out spin–orbit coupling.", "The remaining notes are on the crystal's structure and ground state.", "Nd is calculated as trivalent, with its 4f electrons held in the core, so their moment and levels are left out. Its PAW file is pslibrary's, regenerated with an added f projector that was set by agreement with VASP.", "The ground state's values with spin–orbit coupling are our DFT code's without it, plus the changes that VASP finds in r²SCAN, since our DFT code can't add it with our PAW files that hold 4f electrons in the core."], "caution": "The crystal's structure or ground state is in some doubt; see the notes after the results.", "structure": {"cell": {"a": 7.803, "c": 4.15}, "sites": [["Nd", "3f", 0.4094, 0, 0], ["Au", "1a", 0, 0, 0], ["Au", "2d", "1/3", "2/3", 0.5], ["In", "3g", 0.7478, 0, 0.5]], "relaxed_in": "r²SCAN", "starting_structure": "a measured one from the Crystallography Open Database", "slab": {"atoms": 36, "thickness_A": 13.5, "surface_cell": {"a": 4.15, "b": 15.61, "gamma": 90.0}}}, "values": {"surface_energy_J_per_m2": 1.21, "work_function_eV": 3.83, "tensile_surface_stress_averaged_over_directions_N_per_m": 1.0, "outer_atoms_move_out_from_slab_middle_A": {"Nd": -0.24, "In": 0.26, "Au": -0.29}}, "ground_state": {"method": "r²SCAN", "program": "our DFT code", "energy_above_hull_meV_per_atom": 0, "magnetic_order_without_4f_moments": "none"}, "notes_on_the_results": {"notes": ["Another cut of this face gives 1.21 J/m².", "The remaining notes are on the crystal's structure and ground state.", "Learned potentials relaxed some other structures of this formula and put them higher, and DFT didn't calculate them, so one may still be lower."]}, "run_times": {"this_property": ["The learned potential PET-OMat, first guess at the structure, which DFT may not use (9 atoms): 11 s on 4 vCPUs (AMD EPYC).", "The learned potential PET-OMat, screening and relaxations of candidate slabs, 3 runs (at most 112 atoms): from 26 s (1 face) to 2.8 min (10 faces) on 16 vCPUs (AMD EPYC), summing to 3.9 min.", "Our DFT code, r²SCAN relaxation in a fixed cell, 5 runs (cell with vacuum): from 30 s (18 atoms, 45 k-points, 5 steps) to 5.0 min (72 atoms, 15 k-points, 5 steps) on 16 vCPUs, summing to 9.3 min.", "Our DFT code, r²SCAN single point, 3 runs: from 6 s (36 atoms, 49 k-points, cell with vacuum) to 13 s (72 atoms, 28 k-points, cell with vacuum) on one H100 GPU, summing to 28 s.", "Our DFT code, r²SCAN single point, 3 runs (9 atoms): from 31 s (784 k-points) to 5.1 min (1,127 k-points) on 4 vCPUs, summing to 7.7 min.", "Our DFT code, r²SCAN single point, 4 runs: from 36 s (18 atoms, 98 k-points, cell with vacuum) to 90 s (36 atoms, 56 k-points, cell with vacuum) on 16 vCPUs (AMD EPYC), summing to 3.9 min.", "Together these used 5.1 vCPU-hours and 28 s of an H100.", "These runs were for 5 cuts of its faces together."]}}